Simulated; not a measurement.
{"formula": "MgGa2SnN4", "space_group": "I-42m", "property": "refractive index and optical absorption", "method": {"name": "r²SCAN by independent particles, moved to HSE06's gap, without excitons, local fields, phonons or spin–orbit coupling", "program": "dft", "known_error": "In our tests on 54 crystals with direct gaps over 1.2 eV, it missed the refractive index measured below the gap by 3% on average, while Abbe numbers were about a quarter too high, and absorption near the edge was often only half the measured."}, "notes": ["The onsets share the error of HSE06's gap. In our tests on 150 semiconductors to which it gave 1 to 4 eV, HSE06 missed the measured gap by 0.3 eV on average, and was up to about 1 eV too narrow in ionic ones.", "The remaining notes are on the crystal's structure and ground state.", "The gap in r²SCAN is typically 20 to 30% too narrow, by our tests."], "structure": {"cell": {"a": 4.643, "c": 9.332}, "sites": [["Mg", "2a", 0, 0, 0], ["Ga", "4d", 0, 0.5, 0.25], ["Sn", "2b", 0, 0, 0.5], ["N", "8i", 0.2499, 0.2499, 0.1336]], "relaxed_in": "r²SCAN", "starting_structure": "a calculated one from the Alexandria database"}, "values": {"refractive_index_at_long_wavelengths": 2.29, "electronic_permittivity": 5.26, "refractive_index_at_589_nm": 2.44, "refractive_index_at_589_nm_by_polarisation": {"across c": 2.43, "along c": 2.44}, "birefringence_at_long_wavelengths": 0.01, "birefringence_at_589_nm": 0.006, "abbe_number": null, "onset_of_direct_absorption_at_1_per_μm_eV": 2.43, "onset_above_band_gap_eV": 0.02, "onset_of_direct_absorption_at_10_per_μm_eV": 3.34, "direct_absorption_at_589_nm_per_μm": 0, "efficiency_of_an_ideal_solar_cell_0.5_μm_thick_by_direct_absorption_percent": 13.7}, "ground_state": {"method": "r²SCAN", "program": "dft", "energy_above_hull_meV_per_atom": 44, "magnetic_order": "none"}, "notes_on_the_results": {"notes": ["Every transition is moved up by 0.75 eV, which makes the least direct gap 2.40 eV, as in HSE06. That is also its band gap.", "The transition across r²SCAN's least direct gap, at Γ, is allowed: its Kane energy 2|p|²/m is 6.2 eV, as a mean over polarisations (9.3 across c and 0.00 along c). That is summed over the 2 transitions within about 0.03 eV of the lowest. Another strong transition lies only 0.05 eV higher, and isn't counted.", "The polarisations' onsets lie close together: their spread, from where one reaches 1 per μm to where all do, is 0.04 eV.", "Up to 9 eV, the mean ε₂, smoothed, has a peak of 7.8 at 8.1 eV.", "The mean index rises by 0.1909 from 656 to 486 nm, for an Abbe number of 7.5, which doesn't count, since the crystal absorbs at or near those wavelengths.", "Sunlight (AM1.5G) offers 7.4 mA/cm² above the band gap of 2.40 eV, of which a film 500 nm thick on a mirror, with no reflection at its front, absorbs 7.1. With only the radiative loss of a perfect absorber with that gap, a film's efficiency would be 13.7%."]}, "run_times": {"this_property": ["HSE06 single point (8 atoms, 5×5×5 k-mesh): 15 s on 16 vCPUs (Intel Xeon).", "r²SCAN single point with independent-particle optics, 2 runs (8 atoms, 144 k-points): 8 s (1 k-point for the optics, 12 empty bands) and 81 s (24 empty bands) on 4 vCPUs (AMD EPYC).", "Together these used 9.9 vCPU-minutes."]}}